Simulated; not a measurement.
{"title": "Inhibitor's displacement, on α-cristobalite SiO₂(101) with 4.9 single silanols per nm²: first SiMe₃(NMe₂) binds at O–H and loses NMe₂ as HNMe₂; and in this step NH₃ displaces the grafted silyl group, which leaves with NH₂", "sort": "inhibitor's displacement", "process": "Steps of this sort occur in area-selective deposition. These molecules and this surface are one of many combinations that were calculated for comparison, and need not be a working process.", "equation": "O–SiMe₃* + NH₃ → O–H* + SiMe₃(NH₂)", "notation": "A star marks what is bound to the surface. The atoms before a grafted atom count the surface's hydrogens that its ligands have taken, and it may be bonded to more. Me is methyl and NMe₂ is dimethylamido.", "surface": "α-cristobalite SiO₂(101) with 4.9 single silanols per nm², carrying the product of O–H* + SiMe₃(NMe₂) → O–SiMe₃* + HNMe₂. Its Si atom is bonded to one O of the face's own", "molecules": ["SiMe₃(NMe₂), (dimethylamino)trimethylsilane (DMATMS)", "NH₃, ammonia"], "series": [{"series": "on several surfaces: first SiMe₃(NMe₂) binds at X–H and loses NMe₂ as HNMe₂; and in this step NH₃ displaces the grafted silyl group, which leaves with NH₂", "what_changes": "the surface", "here": "α-cristobalite SiO₂(101) with 4.9 single silanols per nm²"}, {"series": "on α-cristobalite SiO₂(101) with 4.9 single silanols per nm²: first SiMe₃(NMe₂) binds at O–H and loses NMe₂ as HNMe₂; and in this step HY displaces the grafted silyl group, which leaves with Y", "what_changes": "the molecule HY", "here": "NH₃"}], "method": {"slab": "The slab was cut from the bulk crystal, with two sheets of tetrahedra. Its lowest layers are held at the bulk's places, and their cut bonds are capped with H. Its top was annealed with the learned potential PET-MAD-S 1.6, and r²SCAN+rVV10 then chose among several forms. The cell has r²SCAN+rVV10's own lattice constants. For this record DFT relaxed all but the 40 held atoms of the slab's 124 (Si₃₃C₃H₂₄O₆₄), in a periodic cell of 12.86 by 12.86 Å at 99° (1.63 nm²) that is 25 Å high.", "dft": "Plane-wave PAW DFT in our DFT code, with a cutoff of 540 eV (around which the plane waves fade out), the Γ point alone, Gaussian smearing of 0.01 eV and a dipole correction. Each gas is one molecule in a box, at the same cutoff. Structures were converged on r²SCAN+rVV10's own forces, to 0.03 eV/Å unless a doubt says otherwise, by our optimiser, in which a learned potential only chooses the next point. Each energy is then a single point with a search for lower electronic states, magnetic ones included. The values in HSE06-D3(BJ), rev-vdW-DF2, RPBE and ωB97M-V are such single points on r²SCAN+rVV10's structures, and not those methods' own minima or saddles. RPBE has no dispersion term, so can put a state that dispersion binds, as it does a large adsorbed molecule, far too high.", "search": "Paths were searched with the potential PET-MAD (PET-MAD-S 1.6, learned from r²SCAN without spin), with D3(BJ) added. From 1 choice of reacting atoms it relaxed 224 poses with the bonds half made, tried to climb from 37 of them to saddles, and drove the bonds from 20 other starts, and found 33 paths, repeats included. A second learned potential made 140 further searches for saddles and relaxed 200 poses of the adsorbed gas. 4 of the lowest paths were then tried in DFT. The record gives one that runs downhill from the gas if there is one, and otherwise the lowest, preferring those without side reactions. Each saddle has a negative curvature in DFT, and was followed down on both sides. A lower path, or another reaction altogether, may exist. Any barrier between the gas and the path's start wasn't searched for in DFT.", "clusters": "A value “on a cluster” is the slab's in ωB97M-V, plus the named method's less ωB97M-V's on C3H15NOSi2, which is cut from each structure around the reacting atoms, with H on its 3 cut bonds. A gas is its own cluster. Those runs are our DFT code's, all-electron and scalar-relativistic, with the functionals in x2c-TZVPPall with added diffuse functions, and with no counterpoise correction. CCSD(T) is on restricted Hartree–Fock orbitals, with a frozen core and frozen natural orbitals, in x2c-TZVPPall, and MP2 adds the step to x2c-QZVPPall with diffuse functions, without extrapolating. Whatever the cluster leaves out, such as most of a molecule's binding by dispersion, stays the hybrid's. As a test of the cut, the change from r²SCAN+rVV10 to ωB97M-V in the barrier differs by 0.06 eV between cluster and slab, or 4% of that value.", "zero_point_terms": "They are harmonic, from the vibrations of 19 atoms at and around the reacting bonds, with all the others held. Each is for r²SCAN+rVV10's own states, and needn't suit a method whose value is between others.", "warnings": "The optimiser's points go through the program's interface for dynamics, which can warn of a trajectory's energy whenever the search jumps to an unrelated structure. A real change of electronic state at a given structure shows against its single point, and is then listed as a doubt."}, "known_errors": ["This sort of step hasn't been checked against measurements. Where 17 of our saddles' energies from the gas were set against experiments, mostly for small molecules on silicon and metals, r²SCAN+rVV10 was off by 0.38 eV on average (70% of their mean size), and too low in 16. On the same structures the error was 0.30 eV (55%) in rev-vdW-DF2, 0.28 eV (51%) in RPBE.", "In 97 random steps of this kind, searched with one potential, a second search with twice the tries found a path more than 0.1 eV lower, or one with no barrier, in 16, where barriers averaged 0.9 eV. Three slower ones hadn't ended, and neither search can find a mechanism that wasn't among its routes.", "On our structures, mostly of non-metals, VASP's single points repeated 133 of r²SCAN+rVV10's barriers to 0.008 eV on average (1% of their mean size), and 159 reaction energies to 0.012 eV (1%). A finer k-mesh moved such values by under 0.01 eV on average (under 1%), and by 0.17 eV at most.", "Energies are electronic ones, extrapolated to no smearing, with no zero-point, thermal or entropy terms and no spin–orbit coupling. They hold for this slab and coverage, and the slab's size wasn't varied for this case."], "doubts": ["Some of these results are doubtful; see the notes after them."], "reacting_bonds": {"site_and_mechanism": "across the silyl group's Si–O bond", "bonds_to_form": ["H126–O98", "Si112–N125"], "bonds_to_break": ["Si112–O98"], "bonds_free_to_break_or_stay": ["H126–N125"]}, "outcome": "One saddle was found on the path. The path's largest rise is from the adsorbed complex to the products apart.", "values": [{"quantity": "barrier", "definition": "The energy of the saddle less that of the adsorbed complex. The path itself starts 1.41 eV above the latter, and no barrier between those two was calculated.", "eV": {"r²SCAN+rVV10": 1.53, "CCSD(T) on a cluster": 1.58, "HSE06-D3(BJ)": 1.61, "rev-vdW-DF2": 1.5, "RPBE": 1.67, "ωB97M-V": 1.51}, "agreement": "The slab's 4 methods with dispersion span 0.11 eV, or 7% of r²SCAN+rVV10's value.", "zero_point_term_to_add_eV": {"r²SCAN+rVV10": 0.06}}, {"quantity": "saddle's energy from the gas", "definition": "The energy of the saddle less that of the reactants apart. It's negative where the saddle lies below the gas's level.", "eV": {"r²SCAN+rVV10": 0.81, "CCSD(T) on a cluster": 0.92, "HSE06-D3(BJ)": 0.91, "rev-vdW-DF2": 0.82, "RPBE": 1.33, "ωB97M-V": 0.85}, "agreement": "The slab's 4 methods with dispersion agree on the sign, and span 0.10 eV, or 12% of r²SCAN+rVV10's value. RPBE, without dispersion, has the same sign as r²SCAN+rVV10.", "zero_point_term_to_add_eV": {"r²SCAN+rVV10": 0.16}}, {"quantity": "reverse barrier", "definition": "The energy of the saddle less that of the path's end.", "eV": {"r²SCAN+rVV10": 0.6, "CCSD(T) on a cluster": 0.61, "HSE06-D3(BJ)": 0.7, "rev-vdW-DF2": 0.61, "RPBE": 1.0, "ωB97M-V": 0.56}, "agreement": "The slab's 4 methods with dispersion span 0.14 eV, or 23% of r²SCAN+rVV10's value.", "zero_point_term_to_add_eV": {"r²SCAN+rVV10": 0.1}}, {"quantity": "largest rise", "definition": "Each method's own largest rise from one state to a later one, between the reactants and the products, among the states that it calculated. In r²SCAN+rVV10 it's from the adsorbed complex to the products apart.", "eV": {"r²SCAN+rVV10": 1.89, "CCSD(T) on a cluster": 1.87, "HSE06-D3(BJ)": 1.92, "rev-vdW-DF2": 1.82, "RPBE": 1.67, "ωB97M-V": 1.85}, "agreement": "The slab's 4 methods with dispersion span 0.10 eV, or 5% of r²SCAN+rVV10's value.", "zero_point_term_to_add_eV": {"r²SCAN+rVV10": -0.11}}, {"quantity": "adsorption energy", "definition": "The energy of the adsorbed complex less that of the reactants apart. It's negative where the gas binds, before it reacts. Only places near the reacting sites were searched.", "eV": {"r²SCAN+rVV10": -0.72, "CCSD(T) on a cluster": -0.65, "HSE06-D3(BJ)": -0.7, "rev-vdW-DF2": -0.69, "RPBE": -0.33, "ωB97M-V": -0.65}, "agreement": "The slab's 4 methods with dispersion agree on the sign, and span 0.07 eV, or 10% of r²SCAN+rVV10's value. RPBE, without dispersion, has the same sign as r²SCAN+rVV10.", "zero_point_term_to_add_eV": {"r²SCAN+rVV10": 0.1}}, {"quantity": "reaction energy", "definition": "The energy of the products apart less that of the reactants apart. It's negative where the step releases energy. The surface after was relaxed from this path's end, and may not be in its lowest form.", "eV": {"r²SCAN+rVV10": 1.17, "CCSD(T) on a cluster": 1.22, "HSE06-D3(BJ)": 1.22, "rev-vdW-DF2": 1.13, "RPBE": 0.56, "ωB97M-V": 1.2}, "agreement": "The slab's 4 methods with dispersion agree on the sign, and span 0.09 eV, or 8% of r²SCAN+rVV10's value. RPBE, without dispersion, has the same sign as r²SCAN+rVV10.", "zero_point_term_to_add_eV": {"r²SCAN+rVV10": -0.01}}, {"quantity": "reaction energy to the lowest product found", "definition": "The same equation's energy, to the lowest product of a separate search over sites and conformers, which a learned potential proposed and DFT relaxed. No path to that product was calculated. This case's series take this value. Its route or site, before it relaxed: across the silyl group's Si–O bond. In it O98 is bonded to H126 and Si74; H126 is bonded to O98.", "eV": {"r²SCAN+rVV10": 1.01, "HSE06-D3(BJ)": 1.09, "rev-vdW-DF2": 0.96, "RPBE": 0.54, "ωB97M-V": 1.03}, "agreement": "The slab's 4 methods with dispersion agree on the sign, and span 0.13 eV, or 13% of r²SCAN+rVV10's value. RPBE, without dispersion, has the same sign as r²SCAN+rVV10."}, {"quantity": "reaction energy before anything leaves", "definition": "The energy of the path's end less that of the reactants apart.", "eV": {"r²SCAN+rVV10": 0.21, "CCSD(T) on a cluster": 0.31, "HSE06-D3(BJ)": 0.22, "rev-vdW-DF2": 0.21, "RPBE": 0.33, "ωB97M-V": 0.29}, "agreement": "The slab's 4 methods with dispersion agree on the sign, and span 0.08 eV, or 38% of r²SCAN+rVV10's value. RPBE, without dispersion, has the same sign as r²SCAN+rVV10.", "zero_point_term_to_add_eV": {"r²SCAN+rVV10": 0.06}}, {"quantity": "desorption energy of what leaves", "definition": "The energy of the products apart less that of the path's end. It includes the surface's relaxation afterwards, and no barrier to it was searched for.", "eV": {"r²SCAN+rVV10": 0.96, "CCSD(T) on a cluster": 0.9, "HSE06-D3(BJ)": 1.0, "rev-vdW-DF2": 0.92, "RPBE": 0.23, "ωB97M-V": 0.91}, "agreement": "The slab's 4 methods with dispersion agree on the sign, and span 0.09 eV, or 9% of r²SCAN+rVV10's value. RPBE, without dispersion, has the same sign as r²SCAN+rVV10.", "zero_point_term_to_add_eV": {"r²SCAN+rVV10": -0.07}}], "rate_constants": {"about": "log₁₀ of rates in s⁻¹ over one saddle at one site, by harmonic transition-state theory. Each takes its method's energies, and r²SCAN+rVV10's quantum vibrations of the atoms that the zero-point terms cover, with those under 50 cm⁻¹ raised to that. The spread is that of the methods with dispersion. It isn't the whole error, since tunnelling, other paths, anharmonic motion and the other atoms' entropy are left out. None is given where a barrier is too low for the theory, or from a molecule that the method binds by under 3kT. They haven't been checked against measurements, and aren't rates of growth or etching.", "tables": [{"of": "From the gas over the saddle. It's for a free site and an ideal gas at 1 Torr, and holds while adsorbed molecules mostly desorb again. None is given where they would mostly fill the site. The products lie above this saddle, so the whole step can be far slower.", "rates": [{"celsius": 100, "log10_per_second": {"r²SCAN+rVV10": -11.9, "CCSD(T) on a cluster": -13.4, "HSE06-D3(BJ)": -13.3, "rev-vdW-DF2": -12.0, "RPBE": -19.0, "ωB97M-V": -12.5}, "spread_in_decades": 1.5}, {"celsius": 200, "log10_per_second": {"r²SCAN+rVV10": -9.2, "CCSD(T) on a cluster": -10.5, "HSE06-D3(BJ)": -10.4, "rev-vdW-DF2": -9.3, "RPBE": -14.8, "ωB97M-V": -9.7}, "spread_in_decades": 1.3}, {"celsius": 300, "log10_per_second": {"r²SCAN+rVV10": -7.5, "CCSD(T) on a cluster": -8.5, "HSE06-D3(BJ)": -8.4, "rev-vdW-DF2": -7.6, "RPBE": -12.1, "ωB97M-V": -7.9}, "spread_in_decades": 1.0}, {"celsius": 400, "log10_per_second": {"r²SCAN+rVV10": -6.3, "CCSD(T) on a cluster": -7.1, "HSE06-D3(BJ)": -7.1, "rev-vdW-DF2": -6.3, "RPBE": -10.2, "ωB97M-V": -6.6}, "spread_in_decades": 0.8}]}, {"of": "From the adsorbed complex over the saddle. The molecule can desorb instead, so this doesn't rank gases by how readily they react. The products lie above this saddle, so the whole step can be far slower.", "rates": [{"celsius": 100, "log10_per_second": {"r²SCAN+rVV10": -10.1, "CCSD(T) on a cluster": -10.7, "HSE06-D3(BJ)": -11.2, "rev-vdW-DF2": -9.7, "RPBE": -11.9, "ωB97M-V": -9.8}, "spread_in_decades": 1.5}, {"celsius": 200, "log10_per_second": {"r²SCAN+rVV10": -5.6, "CCSD(T) on a cluster": -6.2, "HSE06-D3(BJ)": -6.5, "rev-vdW-DF2": -5.4, "RPBE": -7.1, "ωB97M-V": -5.4}, "spread_in_decades": 1.1}, {"celsius": 300, "log10_per_second": {"r²SCAN+rVV10": -2.8, "CCSD(T) on a cluster": -3.2, "HSE06-D3(BJ)": -3.5, "rev-vdW-DF2": -2.5, "RPBE": -4.0, "ωB97M-V": -2.6}, "spread_in_decades": 1.0}, {"celsius": 400, "log10_per_second": {"r²SCAN+rVV10": -0.8, "CCSD(T) on a cluster": -1.1, "HSE06-D3(BJ)": -1.4, "rev-vdW-DF2": -0.6, "RPBE": -1.8, "ωB97M-V": -0.6}, "spread_in_decades": 0.8}]}, {"of": "Backwards from the path's end over the saddle. The molecule can desorb instead, so this doesn't rank gases by how readily they react.", "rates": [{"celsius": 100, "log10_per_second": {"r²SCAN+rVV10": 1.7, "CCSD(T) on a cluster": 1.5, "HSE06-D3(BJ)": 0.4, "rev-vdW-DF2": 1.6, "RPBE": -3.7, "ωB97M-V": 2.2}, "spread_in_decades": 1.8}, {"celsius": 200, "log10_per_second": {"r²SCAN+rVV10": 3.6, "CCSD(T) on a cluster": 3.5, "HSE06-D3(BJ)": 2.6, "rev-vdW-DF2": 3.5, "RPBE": -0.6, "ωB97M-V": 4.0}, "spread_in_decades": 1.4}, {"celsius": 300, "log10_per_second": {"r²SCAN+rVV10": 4.9, "CCSD(T) on a cluster": 4.8, "HSE06-D3(BJ)": 4.0, "rev-vdW-DF2": 4.8, "RPBE": 1.4, "ωB97M-V": 5.2}, "spread_in_decades": 1.2}, {"celsius": 400, "log10_per_second": {"r²SCAN+rVV10": 5.8, "CCSD(T) on a cluster": 5.7, "HSE06-D3(BJ)": 5.0, "rev-vdW-DF2": 5.7, "RPBE": null, "ωB97M-V": 6.0}, "spread_in_decades": 1.0}]}]}, "states": {"about": "All of these are r²SCAN+rVV10's, unless a key names another method. An atom's number is its place in the cell, and a bonded neighbour is any atom within about 1.3 times the sum of the covalent radii, which at a saddle can be a mere contact. Energies count from the surface before the step, with any arriving gas far away. An imaginary wavenumber is from DFT's curvature along a direction that the optimiser's model gave, so its size is a lower limit. Stiff vibrations are the harmonic ones above 1300 cm⁻¹, of the atoms around the reacting bonds alone. A slab's gap and edges are those of the whole thin slab at its k-points, surface states and underside included, so they aren't the material's own. Where a molecule has no bound empty level, its LUMO is a state of its box. The dipole is the whole cell's, and is positive where its positive end is on top.", "in_order": [{"state": "the surface before the step", "is": "a minimum", "lengths_Å": {"Si112–O98": 1.67}, "bonded_neighbours_Å": {"O98": "Si74 1.60, Si112 1.67", "Si112": "O98 1.67, C121 1.86, C117 1.86, C113 1.86"}, "bader_charges_e": {"O98": -1.69, "Si112": 3.05}, "gap_eV": {"r²SCAN+rVV10": 5.97, "HSE06-D3(BJ)": 6.82}, "band_edges_from_the_vacuum_eV": {"r²SCAN+rVV10": {"highest_filled": -7.32, "lowest_empty": -1.35}, "HSE06-D3(BJ)": {"highest_filled": -7.99, "lowest_empty": -1.17}}, "dipole_e_Å": 0.13}, {"state": "the arriving gas", "is": "a molecule of NH₃", "lengths_Å": {"H126–N125": 1.01}, "stiff_vibrations_per_cm": [1670, 1671, 3475, 3592, 3594], "bonded_neighbours_Å": {"N125": "H128 1.01, H126 1.01, H127 1.01", "H126": "N125 1.01"}, "bader_charges_e": {"N125": -1.05, "H126": 0.35}, "homo_lumo_gap_eV": {"r²SCAN+rVV10": 6.23, "HSE06-D3(BJ)": 6.76}}, {"state": "the adsorbed complex", "is": "a minimum off the path, the lowest that was found with the gas whole, which may lie at another site", "energy_eV": -0.72, "lengths_Å": {"H126–N125": 1.02, "N125–H109": 1.67, "H126–O104": 2.23}, "bonded_neighbours_Å": {"O104": "H108 0.96, Si81 1.63", "H109": "O105 1.01", "N125": "H128 1.01, H127 1.02, H126 1.02", "H126": "N125 1.02"}, "bader_charges_e": {"O104": -1.45, "H109": 0.64, "N125": -1.09, "H126": 0.41, "sum over the atoms from the gas": 0.07}, "gap_eV": {"r²SCAN+rVV10": 6.01, "HSE06-D3(BJ)": 6.82}, "dipole_e_Å": 0.35}, {"state": "the path's start", "is": "a minimum", "energy_eV": 0.69, "lengths_Å": {"H126–O98": 2.45, "Si112–N125": 1.95, "Si112–O98": 1.86, "H126–N125": 1.02}}, {"state": "the saddle", "is": "a saddle", "energy_eV": 0.81, "lengths_Å": {"H126–O98": 2.37, "Si112–N125": 1.89, "Si112–O98": 2.25, "H126–N125": 1.02}, "angles_deg": {"Si112–O98–H126": 65, "N125–H126–O98": 88, "O98–Si112–N125": 75, "H126–N125–Si112": 113}, "imaginary_wavenumber_per_cm": 71, "bonded_neighbours_Å": {"O98": "Si74 1.59, Si112 2.25", "Si112": "C121 1.87, C113 1.87, C117 1.90, N125 1.89, O98 2.25", "N125": "H127 1.02, H126 1.02, H128 1.03, Si112 1.89", "H126": "N125 1.02"}, "bader_charges_e": {"O98": -1.61, "Si112": 2.99, "N125": -1.33, "H126": 0.47}, "gap_eV": {"r²SCAN+rVV10": 5.36, "HSE06-D3(BJ)": 6.09}, "dipole_e_Å": 0.39}, {"state": "the path's end", "is": "a minimum", "energy_eV": 0.21, "lengths_Å": {"H126–O98": 1.02, "Si112–N125": 1.77, "Si112–O98": 3.74, "H126–N125": 1.66}, "bonded_neighbours_Å": {"O98": "H126 1.02, Si74 1.62", "Si112": "N125 1.77, C117 1.86, C113 1.86, C121 1.87", "N125": "H128 1.02, H127 1.02, Si112 1.77", "H126": "O98 1.02"}, "bader_charges_e": {"O98": -1.52, "Si112": 3.01, "N125": -1.52, "H126": 0.63}, "gap_eV": {"r²SCAN+rVV10": 5.69, "HSE06-D3(BJ)": 6.46}, "dipole_e_Å": 0.37}, {"state": "the surface after the step", "is": "a minimum", "lengths_Å": {"H126–O98": 0.96}, "stiff_vibrations_per_cm": [3872], "bonded_neighbours_Å": {"O98": "H126 0.96, Si74 1.63", "H126": "O98 0.96"}, "bader_charges_e": {"O98": -1.44, "H126": 0.6}, "gap_eV": {"r²SCAN+rVV10": 6.53, "HSE06-D3(BJ)": 7.51}, "band_edges_from_the_vacuum_eV": {"r²SCAN+rVV10": {"highest_filled": -7.85, "lowest_empty": -1.32}, "HSE06-D3(BJ)": {"highest_filled": -8.75, "lowest_empty": -1.24}}, "dipole_e_Å": 0.22}, {"state": "the leaving gas", "is": "a molecule of SiC₃H₁₁N", "lengths_Å": {"Si112–N125": 1.73}, "bonded_neighbours_Å": {"Si112": "N125 1.73, C121 1.87, C113 1.87, C117 1.88", "N125": "H127 1.01, H128 1.01, Si112 1.73"}, "bader_charges_e": {"Si112": 3.03, "N125": -1.55}, "homo_lumo_gap_eV": {"r²SCAN+rVV10": 5.63, "HSE06-D3(BJ)": 6.01}}]}, "structures": {"about": "Positions in Å of the reacting groups and the atoms that hold them, with the vacuum along +z. The slab is periodic in its plane, so two bonded atoms may be printed a cell apart. The minima and saddles are r²SCAN+rVV10's.", "the path's start": "Si74 1.24 10.56 12.46; O98 1.28 11.16 13.91; Si112 0.68 10.94 15.66; C113 2.45 11.25 16.24; H114 3.10 10.47 15.83; H115 2.79 12.23 15.86; H116 2.58 11.26 17.33; C117 -0.17 11.11 17.39; H118 0.23 10.36 18.08; H119 -1.26 10.96 17.35; H120 0.00 12.09 17.86; C121 0.08 9.19 15.29; H122 -0.82 9.22 14.67; H123 -0.17 8.66 16.21; H124 0.83 8.62 14.74; N125 -0.35 12.50 15.12; H126 -0.85 12.33 14.24; H127 -1.03 12.82 15.80; H128 0.27 13.28 14.89", "the saddle": "Si74 1.25 10.70 12.46; O98 1.35 11.48 13.84; Si112 0.48 11.11 15.88; C113 2.19 11.65 16.43; H114 2.92 10.88 16.16; H115 2.50 12.59 15.96; H116 2.24 11.79 17.51; C117 -0.48 11.14 17.53; H118 -0.02 10.44 18.24; H119 -1.52 10.83 17.41; H120 -0.47 12.12 18.01; C121 0.15 9.37 15.29; H122 -0.68 9.35 14.58; H123 -0.14 8.74 16.14; H124 1.01 8.94 14.79; N125 -0.61 12.47 15.15; H126 -0.86 12.28 14.17; H127 -1.46 12.62 15.67; H128 -0.12 13.37 15.08", "the path's end": "Si74 1.24 10.62 12.37; O98 1.32 11.37 13.81; Si112 -0.94 10.06 16.49; C113 0.43 10.46 17.69; H114 1.39 10.55 17.18; H115 0.24 11.40 18.22; H116 0.53 9.67 18.44; C117 -2.59 9.95 17.34; H118 -2.60 9.13 18.07; H119 -3.38 9.74 16.61; H120 -2.84 10.87 17.87; C121 -0.59 8.47 15.57; H122 -1.37 8.28 14.83; H123 -0.60 7.64 16.29; H124 0.38 8.49 15.07; N125 -0.91 11.36 15.29; H126 0.49 11.33 14.39; H127 -1.67 11.29 14.62; H128 -0.97 12.30 15.66"}, "notes_on_the_results": {"doubts": ["The path's start lies 1.41 eV above the adsorbed complex. No path up to it was converged, so a higher saddle may lie there. Or a much easier way may start from that complex."]}, "run_times": ["search for the lowest product with the learned potential PET-MAD and D3(BJ), 2 runs (128 to 134 atoms): 604 to 619 s each on 16 vCPUs (AMD EPYC).", "first guesses at the step's saddles with the learned potential PET-MAD and D3(BJ), 2 runs (128 to 134 atoms): 273 to 502 s each on 16 vCPUs (AMD EPYC, Intel Xeon).", "relaxations with a learned potential, and not DFT, 3 runs (112 to 128 atoms): 33 to 53 s each on one shared H100.", "checks of the proposed structures with the learned potential PET-MAD and D3(BJ), 3 runs (128 to 134 atoms): 56 to 1,680 s each on 8 vCPUs (AMD EPYC, Intel Xeon).", "r²SCAN+rVV10 relaxation in our DFT code, with the learned potential PET-MAD choosing the steps, 16 runs (112 to 128 atoms): 32 to 176 s each on 16 vCPUs (AMD EPYC, AMD EPYC 9755, Intel Xeon).", "r²SCAN+rVV10 single point in our DFT code, with a search for lower electronic states, 19 runs (112 to 128 atoms): 43 to 158 s each on 16 vCPUs (AMD EPYC, AMD EPYC 9755, Intel Xeon).", "r²SCAN+rVV10 relaxation of a molecule in our DFT code, with the learned potential PET-MAD choosing the steps, 3 runs (4 to 22 atoms): 14 to 37 s each on 8 vCPUs (AMD EPYC).", "r²SCAN+rVV10 single point of a molecule in our DFT code, with a search for lower electronic states, 3 runs (4 to 22 atoms): 18 to 52 s each on 8 vCPUs (AMD EPYC, AMD EPYC 9755).", "search for the step's paths with the learned potential PET-MAD and D3(BJ) (128 atoms): 12,766 s on 16 vCPUs (AMD EPYC).", "searches for saddles and their ends with a learned potential, and not DFT, 3 runs (128 atoms): 27 to 300 s each on one shared H100.", "turning groups about their bonds, with no energies: 2 s on 4 vCPUs (Intel Xeon).", "r²SCAN+rVV10 search for saddles and their ends in our DFT code, with the learned potential PET-MAD choosing the steps, 2 runs (128 atoms): 724 to 972 s each on 16 vCPUs (AMD EPYC).", "rev-vdW-DF2 single point in our DFT code, with a search for lower electronic states, 2 runs (112 to 124 atoms): 28 to 80 s each on 16 vCPUs (AMD EPYC).", "RPBE single point in our DFT code, with a search for lower electronic states, 2 runs (112 to 124 atoms): 24 to 28 s each on 16 vCPUs (AMD EPYC).", "HSE06-D3(BJ) single point in our DFT code, with a search for lower electronic states (112 atoms): 13 s on one H100.", "ωB97M-V single point in our DFT code, with a search for lower electronic states (112 atoms): 24 s on one H100.", "rev-vdW-DF2 single point of a molecule in our DFT code, with a search for lower electronic states, 2 runs (4 to 16 atoms): 10 to 35 s each on 8 vCPUs (AMD EPYC).", "RPBE single point of a molecule in our DFT code, with a search for lower electronic states, 2 runs (4 to 16 atoms): 6 to 16 s each on 8 vCPUs (AMD EPYC, AMD EPYC 9755).", "HSE06-D3(BJ) single point of a molecule in our DFT code, with a search for lower electronic states, 2 runs (4 to 16 atoms): 11 to 44 s each on 8 vCPUs (AMD EPYC).", "ωB97M-V single point of a molecule in our DFT code, with a search for lower electronic states, 2 runs (4 to 16 atoms): 31 to 88 s each on 8 vCPUs (AMD EPYC).", "HSE06-D3(BJ) single point in our DFT code, with a search for lower electronic states (124 atoms): 18 s on one H200.", "ωB97M-V single point in our DFT code, with a search for lower electronic states (124 atoms): 26 s on one H200.", "rev-vdW-DF2 single points on 4 structures in our DFT code, with a search for lower electronic states (128 atoms): 133 s on 16 vCPUs (AMD EPYC).", "RPBE single points on 4 structures in our DFT code, with a search for lower electronic states (128 atoms): 100 s on 16 vCPUs (AMD EPYC).", "HSE06-D3(BJ) single points on 4 structures in our DFT code, with a search for lower electronic states (128 atoms): 53 s on one H100.", "ωB97M-V single points on 4 structures in our DFT code, with a search for lower electronic states (128 atoms): 100 s on one H100.", "r²SCAN+rVV10 force constants by finite differences in our DFT code, 5 runs (112 to 128 atoms): 157 to 2,359 s each on 16 vCPUs (AMD EPYC, Intel Xeon Platinum 8488C).", "r²SCAN+rVV10 force constants by finite differences in our DFT code, 2 runs (4 to 16 atoms): 44 to 393 s each on 8 vCPUs (AMD EPYC).", "single points of a molecule or a capped cluster in HSE06-D3(BJ), ωB97M-V, r²SCAN+rVV10, in a triple-zeta basis, in our DFT code, 7 runs (4 to 22 atoms): 3 to 20 s each on 8 vCPUs (AMD EPYC, AMD EPYC 9755, Intel Xeon).", "CCSD(T) of a molecule or a capped cluster in a triple-zeta basis, with MP2 in a quadruple-zeta one, in our DFT code, 4 runs (18 to 22 atoms): 36 to 233 s each on 16 vCPUs (AMD EPYC, Intel Xeon).", "CCSD(T) of a molecule or a capped cluster in a triple-zeta basis, with MP2 in a quadruple-zeta one, in our DFT code, 3 runs (4 to 16 atoms): 6 to 27 s each on 8 vCPUs (AMD EPYC)."]}